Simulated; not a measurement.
{"property": "migration barrier, by several methods", "host": "WSe2", "host_structure": "bulk 2H", "defect": "interstitial Co", "charge": 1, "unpaired_electrons": 2, "definition": "The highest point of the lowest path that was found on which the guest can travel without end in at least one direction, counted from the defect's lowest form (a form is a relaxed local minimum), at a fixed charge and spin. As for diffusion in equilibrium, the path needn't pass through that form, though a guest that starts there has to get out of it first. The guest may take a host atom's site while that atom stays beside it (within 3.3 Å for the lowest form, unless the path has a lower one, and about 4.7 Å on the way, or 0.3 Å more in the larger cell). It leaves out the energy to form the defect, and any trapping at others. That path is r²SCAN's, for travel within the (0 0 1) plane. A rough first look in r²SCAN tried the charges +3, +2, +1 and 0, and set aside +3, for which it had no lowest form that held its carriers. This one was taken as the lowest of the rest over part of the gap. It needn't be the stable one at a given Fermi level.", "in_every_method": "The structures are r²SCAN's, in fixed supercells on the host's measured lattice (Schutte et al., 1987, doi:10.1016/0022-4596(87)90057-0), and the other methods' values are at those. A method shares the doubts of those that it builds on. There is no zero-point, thermal or spin–orbit term, and the two functionals have no added dispersion term. The number of unpaired electrons is held. A charged cell has a uniform background, and no correction, which would nearly cancel in a barrier.", "check_against_measurements": "Only the two functionals were set against measurements of anything like this defect. The search can miss a lower form or path, which no later method would mend, and a measured barrier can include trapping or be along a harder direction.", "methods": [{"method": "r²SCAN", "program": "dft", "how": "Plane-wave PAW DFT, on the host's measured lattice (Schutte et al., 1987, doi:10.1016/0022-4596(87)90057-0), with the supercell fixed and all atoms free, but for one far atom in each layer, whose two coordinates along the layer were fixed to keep the layers in register. Forms were relaxed from many starts and joined by climbing-image elastic bands, in r²SCAN at 420 eV, in 72 sites with one mean-value k-point. The search then went on from its low forms and hops in 192 sites with one mean-value k-point. In all it took 76 relaxations and 39 bands in r²SCAN. r²SCAN's barrier is from single points on the deciding structures, at 520 eV with 2×2×2 k-points. Those runs were made earlier, and aren't among the times below.", "known_error": "It missed 10 loosely measured barriers of interstitials, most in nitrides, by 0.43 eV on average (at worst 1.15 too low).", "barrier_eV": 0.59}, {"method": "HSE06", "program": "dft", "how": "r²SCAN's value, plus the change from r²SCAN to HSE06 in self-consistent single points, in 72 sites at 520 eV with one mean-value k-point.", "known_error": "With its own structures it did about as well as r²SCAN on those.", "barrier_eV": 0.6}, {"method": "RPA+ on r²SCAN's orbitals", "program": "dft", "how": "r²SCAN's value, plus the change from r²SCAN to exact exchange with random-phase correlation and a local short-range correction, evaluated once on r²SCAN's orbitals. That is for the whole cell of 72 sites at 500 eV, without the cores' correlation, at the one k-point (½, ½, 0).", "known_error": "It wasn't checked on this sort of defect, and was no nearer than r²SCAN to other guests' measured barriers. Another k-point moved its change by up to 0.24 eV in a test with a small gap, and by 0.03 or less in four others.", "barrier_eV": 0.65, "each_run_with_its_scf": ["115.1 minutes on 60 vCPUs, with 52 GiB", "88.2 minutes on 60 vCPUs, with 52 GiB"]}, {"method": "RPA+ on HSE06's orbitals", "program": "dft", "how": "HSE06's value, plus the change from HSE06 to exact exchange with random-phase correlation and a local short-range correction, evaluated once on HSE06's orbitals. That is for the whole cell of 72 sites at 500 eV, without the cores' correlation, at the one k-point (½, ½, 0).", "known_error": "It wasn't checked on this sort of defect, and was no nearer than r²SCAN to other guests' measured barriers. Other k-points moved its change by up to 0.05 eV in five hops in Si and Ge.", "barrier_eV": 0.66, "each_run_with_its_scf": ["89.3 minutes on 60 vCPUs, with 71 GiB", "115.8 minutes on 60 vCPUs, with 71 GiB"]}, {"method": "CCSD(T) embedded in RPA+", "program": "dft", "how": "The value in RPA+ on HSE06's orbitals, plus the change when coupled cluster with singles, doubles and perturbative triples replaces it for a region around the defect, in the same cell and at the same k-point. It keeps about 8 to 11 virtual natural orbitals for each occupied one, with an MP2 correction for more. The rest of the crystal stays in RPA+.", "known_error": "It wasn't checked on this sort of defect, and was no nearer than r²SCAN to other guests' measured barriers. A larger region or more virtual orbitals moved it by up to 0.03 eV in five simple closed-shell hops.", "why_null": "It wasn't run, since a region of whole shells, with all the nearest neighbours of the atoms that change, would have over about 33 occupied orbitals, the limit that was set for these machines' memory.", "barrier_eV": null}], "structures": {"about": "r²SCAN's places in the smaller cell, in Å, of the atoms near the change, at the minimum and then at the saddle, where like atoms are paired by nearness. The saddle needn't lie beside the minimum, so the arrows needn't show a single hop, and an atom's periodic image may be nearer to the guest than the place that is shown.", "unit_cell_ang": [[3.282, 0.0, 0.0], [-1.641, 2.842, 0.0], [0.0, 0.0, 12.96]], "supercell_ang": [[0.0, 11.369, 0.0], [-9.846, 5.685, 0.0], [0.0, 0.0, 12.96]], "atoms": ["Co 0.00 0.00 0.00 → 0.00 -0.92 0.27", "Se 0.00 -1.87 -1.63 → 0.00 -1.91 -1.75", "Se -1.63 -0.93 1.63 → -1.79 -0.90 1.64", "Se 1.63 -0.93 1.63 → 1.79 -0.90 1.64", "Se 1.62 0.94 -1.63 → 1.63 0.93 -1.62", "Se -1.63 0.94 -1.63 → -1.63 0.93 -1.62", "Se 0.00 1.88 1.63 → 0.00 1.90 1.59", "W 0.00 -1.90 3.29 → 0.00 -1.86 3.23", "Se 0.00 -3.77 1.59 → 0.00 -3.77 1.56"]}, "run_times": ["r²SCAN single point, in the DFT code, 2 runs (73 atoms): 29 to 46 s each on 16 vCPUs (AMD EPYC).", "HSE06 single point, in the DFT code, 2 runs (73 atoms): 286 to 575 s each on 16 vCPUs (AMD EPYC).", "RPA+ single point on r²SCAN's orbitals, in the DFT code, 2 runs (73 atoms): 5,292 to 6,908 s each on 60 vCPUs (Intel Xeon).", "RPA+ single point on HSE06's orbitals, in the DFT code, 2 runs (73 atoms): 5,360 to 6,946 s each on 60 vCPUs (AMD EPYC, Intel Xeon)."]}